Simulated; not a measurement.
{"formula": "SbOF", "space_group": "Pnma", "property": "lattice thermal conductivity", "of": {"temperature_K": 300}, "method": {"name": "the phonons' Boltzmann equation with three-phonon, four-phonon and isotope scattering, and wave-like tunnelling between branches, on forces from r²SCAN+rVV10", "program": "The DFT code, phono3py 4.13 and FourPhonon 1.3, with our own scripts for the force constants", "known_error": "In our test of r²SCAN+rVV10 near 300 K on 14 crystals of layers or chains, and none of molecules, it was typically a factor of 1.4 from the measured value, and mostly too high."}, "notes": ["The conductivity is a mean over directions, for the perfect lattice as it is at 0 K, whether or not that survives to this temperature.", "The force constants were fitted to the forces in 118 randomly displaced supercells, with Born charges found by perturbation theory with r²SCAN.", "Across weak bonds the value is the least sure: in three layered crystals, other random supercells moved it by 11 to 24%, and the ratio of the best direction to the worst by up to 37%.", "The strongest bonds set the cubic forces' share, which says little of a loosely held atom.", "The carriers' medians are weighted by the heat that each mode carries, and that of the free path needn't be the product of the other two. These medians follow whichever modes still carry the heat, so more scattering can raise them.", "The carriers' speed along a direction is only its part that way, and the figures that name no direction are of the mean.", "Branches are counted from the lowest at each wavevector.", "The phonons' mesh has 585 wavevectors, and a listed mode's share of the heat is that of all its equivalent wavevectors together. The modes nearest Γ also stand for the longer waves that the mesh misses, so their shares, and those of the lowest frequencies, depend on the mesh. The four-phonon rates are sampled at random, so the lifetime and share of a mode that is scattered mostly that way can be far off.", "Tunnelling between branches is in the conductivity, and is left out of the shares of the heat and of the medians.", "The grains' walls are taken to scatter every phonon. The values by axis within one grain have the bulk crystal's tunnelling.", "Wavevectors q are in the reciprocal axes of the conventional cell.", "The values leave out spin–orbit coupling.", "The remaining notes are on the crystal's structure and ground state.", "The gap in r²SCAN+rVV10 is typically 20 to 30% too narrow, by our tests."], "values": {"conductivity_W_per_m_K": 3.0, "conductivity_by_axis_W_per_m_K": {"a": 1.1, "b": 6.8, "c": 1.0}, "isotopically_pure_conductivity_W_per_m_K": 3.0, "conductivity_in_100_nm_grains_W_per_m_K": 2.6, "conductivity_by_axis_within_one_100_nm_grain_W_per_m_K": {"a": 0.92, "b": 6.1, "c": 0.83}, "frequency_below_which_heat_is_carried_in_100_nm_grains_cm-1": {"50%": 73, "90%": 446}, "percent_of_heat_by_the_lowest_three_branches_in_100_nm_grains": 40, "lattice_thermal_diffusivity_mm2_per_s": 1.4, "isochoric_heat_capacity_MJ_per_m3_K": 2.13, "heat_carriers": {"median_free_path_nm": 5.5, "median_speed_km_per_s": 2.2, "median_lifetime_ps": 2.4, "percent_of_heat_capacity_that_carries_half_the_heat": 5.2}, "heat_carriers_along_the_best_direction": {"median_speed_km_per_s": 2.3, "median_lifetime_ps": 2.1, "percent_of_heat_capacity_that_carries_half_the_heat": 4.6}, "heat_carriers_along_the_worst_direction": {"median_speed_km_per_s": 1.3, "median_lifetime_ps": 10, "percent_of_heat_capacity_that_carries_half_the_heat": 0.41}, "frequency_below_which_heat_is_carried_cm-1": {"50%": 67, "90%": 427}, "percent_of_heat_by_frequency_cm-1": {"0 to 100": 64, "100 to 200": 13, "200 to 300": 5, "300 to 400": 7, "400 to 500": 4, "500 to 600": 5, "over 600": 2}, "percent_of_heat_by_branch": {"1": 13, "2": 18, "3": 15, "4": 5, "5": 6, "6": 4, "7 to 36": 40}, "modes_that_carry_the_most_heat": [{"branch": 3, "at": "q = (0, 1/13, 1/9)", "equivalent_wavevectors": 4, "frequency_cm-1": 36, "speed_km_per_s": 4.6, "lifetime_ps": 8.4, "percent_of_heat": 1.7}, {"branch": 1, "at": "q = (0, 1/13, 0)", "equivalent_wavevectors": 2, "frequency_cm-1": 12, "speed_km_per_s": 2.0, "lifetime_ps": 79, "percent_of_heat": 1.6}, {"branch": 3, "at": "q = (0, 1/13, 0)", "equivalent_wavevectors": 2, "frequency_cm-1": 34, "speed_km_per_s": 5.3, "lifetime_ps": 11, "percent_of_heat": 1.5}, {"branch": 3, "at": "q = (1/5, 1/13, 1/9)", "equivalent_wavevectors": 8, "frequency_cm-1": 40, "speed_km_per_s": 3.9, "lifetime_ps": 5.6, "percent_of_heat": 1.4}, {"branch": 3, "at": "q = (1/5, 1/13, 0)", "equivalent_wavevectors": 4, "frequency_cm-1": 38, "speed_km_per_s": 4.3, "lifetime_ps": 7.5, "percent_of_heat": 1.4}, {"branch": 2, "at": "q = (0, 0, 1/9)", "equivalent_wavevectors": 2, "frequency_cm-1": 13, "speed_km_per_s": 1.8, "lifetime_ps": 65, "percent_of_heat": 1.2}, {"branch": 2, "at": "q = (1/5, 0, 0)", "equivalent_wavevectors": 2, "frequency_cm-1": 14, "speed_km_per_s": 1.8, "lifetime_ps": 59, "percent_of_heat": 1.2}, {"branch": 3, "at": "q = (0, 0, 1/9)", "equivalent_wavevectors": 2, "frequency_cm-1": 18, "speed_km_per_s": 2.5, "lifetime_ps": 32, "percent_of_heat": 1.1}], "heat_capacity_weighted_anharmonic_linewidth_percent_of_frequency": 4.0, "cubic_forces_at_classical_thermal_displacements_percent_of_harmonic": 15, "four_phonon_percent_of_heat_carrying_phonons_scattering": 18, "tunnelling_percent_of_conductivity": 11}, "structure": {"cell": {"a": 8.861, "b": 4.074, "c": 5.36}, "sites": [["Sb", "4c", 0.0718, 0.25, 0.2188], ["O", "4c", 0.4426, 0.25, 0.5891], ["F", "4c", 0.2666, 0.25, 0.0428]], "relaxed_in": "r²SCAN+rVV10", "starting_structure": "a measured one from the Crystallography Open Database"}, "ground_state": {"method": "r²SCAN+rVV10", "program": "dft", "energy_above_hull_meV_per_atom": 0, "magnetic_order": "none"}, "notes_on_the_results": {"notes": ["The conductivity would be 29% higher without four-phonon scattering, and 8% lower in the relaxation-time approximation.", "Our own correction for the longest sound waves, which phono3py's mesh samples poorly, gives 7% of the conductivity.", "Tunnelling isn't calculated again for the mean values without four-phonon scattering, with one isotope of each element and in grains, but is held at 0.32 W/(m K).", "By the fitted force constants, the lowest optical mode at Γ is 44 cm⁻¹, moving the atoms mostly along b, with 89% of its kinetic energy on Sb; and the lowest mode of the waves that double the cell, at q = (1/2, 0, 0), is 30 cm⁻¹, moving the atoms mostly along c, with 79% of its kinetic energy on Sb, 10% on F and 10% on O. Under 40 cm⁻¹ the fit can be off by tens of cm⁻¹, and can hide a weak instability.", "A separate calculation of its harmonic spectrum, by frozen waves, found no imaginary mode at its own wavevectors."]}, "run_times": {"this_property": ["Drawing of randomly displaced supercells: 2 s on 4 vCPUs (AMD EPYC).", "r²SCAN+rVV10 single point, 36 runs: from 12 s (36 atoms, 6 k-points) to 18 s (48 atoms, 4 k-points) on 4 vCPUs (AMD EPYC), summing to 9.4 min.", "r²SCAN+rVV10 single point, 86 runs: from 7 s (48 atoms, 2×2×2 k-mesh) to 19 s (60 atoms, 2×2×2 k-mesh) on 16 vCPUs (AMD EPYC), summing to 16 min.", "r²SCAN DFPT permittivity and Born charges with their ground state (12 atoms, 48 k-points, further k-points of its own for the field's response): 11 s on 16 vCPUs (AMD EPYC).", "phono3py and FourPhonon, phonon Boltzmann transport with three-phonon scattering and randomly sampled four-phonon processes, after a fit of force constants to given forces (12 atoms, 585 three-phonon q-points): 3.7 min on 16 vCPUs (AMD EPYC).", "Together these used 6.0 vCPU-hours."]}}